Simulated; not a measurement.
{"formula": "ZrTiO4", "space_group": "P2_12_12", "property": "orbital make-up of the electronic states", "method": {"name": "r²SCAN, with Löwdin's projections of the states", "program": "our DFT code", "known_error": "In our tests on 61 crystals, our DFT code and VASP agreed within 0.05 eV on a centre and 1 point on a share nine times in ten, but another choice of orbitals often changes a share by 10 to 60% of itself, and typically moves a centre by 0.1 eV, or by 0.3 for an early metal's d and 0.7 for a metal's p."}, "notes": ["Our DFT code projects the states on free atoms' orbitals, made orthogonal by Löwdin's method, and our own script averages over energy, so counts and shares are approximate.", "A shell's centre is the mean energy of the middle 80% of its filled states, over all its element's atoms, and its marks are the means around their 10% and 90% points. Its count includes its share of the bonds, so a formally empty shell has one too.", "What a shell has below the lowest energy that is counted, as in the 2s bands of N, O and F, is left out, so its count can be short.", "Energies are from the valence-band top, and states are counted down to −12 eV. A shell may have gaps between its marks, so its centre is a mean and needn't be a level. Weight in a distant band can pull a mark far out, and the centre too.", "The shares of the highest filled and the lowest empty state are means over any states that are degenerate with them. Those within 0.3 eV can differ, since a flatter band nearby can outweigh that state.", "The rest of the states lies in shells that aren't named, such as most elements' outer s, or in no orbital, as between the atoms. Most metals' empty p shells aren't projected on, so their neighbours' counts and shares take in part of that weight.", "The remaining notes are on the crystal's structure and ground state.", "In a wide-gap oxide of Ti, V, Nb, Ta, Mo or W, the gap in r²SCAN is typically 0 to 15% below the measured edge of absorption, by our tests."], "values": {"filled_shells": {"Zr 4d": {"electrons_per_atom": 1.7, "centre_eV": -3.11, "lower_mark_eV": -4.3, "upper_mark_eV": -1.1}, "Ti 3d": {"electrons_per_atom": 1.9, "centre_eV": -3.01, "lower_mark_eV": -4.2, "upper_mark_eV": -1.1}, "O 2p": {"electrons_per_atom": 4.9, "centre_eV": -2.13, "lower_mark_eV": -4.0, "upper_mark_eV": -0.4}}, "shares_within_0.3_eV_of_the_valence_band_top_percent": {"O 2p": 94, "Ti 3d": 2, "Zr 4d": 2, "the rest": 1}, "shares_within_0.3_eV_of_the_conduction_band_bottom_percent": {"Ti 3d": 89, "O 2p": 6, "Zr 4d": 2, "the rest": 2}, "shares_of_the_highest_filled_state_percent": {"O 2p": 96, "Ti 3d": 2, "the rest": 1}, "shares_of_the_lowest_empty_state_percent": {"Ti 3d": 97, "Zr 4d": 2, "O 2p": 1}}, "structure": {"cell": {"a": 4.738, "b": 5.096, "c": 5.648}, "sites": [["Zr", "2a", 0, 0, 0.0769], ["Ti", "2b", 0, 0.5, 0.4305], ["O", "4c", 0.2169, 0.6607, 0.1493], ["O", "4c", 0.2381, 0.1772, 0.375]], "relaxed_in": "r²SCAN", "starting_structure": "a calculated one from the Materials Project"}, "ground_state": {"method": "r²SCAN", "program": "our DFT code", "energy_above_hull_meV_per_atom": 56, "magnetic_order": "none"}, "notes_on_the_results": {"notes": ["The remaining notes are on the crystal's structure and ground state.", "Another structure of this formula, one from Alexandria in space group P2/c, lies 52 meV per atom below the crystal."]}, "run_times": {"this_property": ["Our DFT code, r²SCAN single point with density of states (12 atoms, 150 k-points, 1,320-point k-mesh for the density of states): 28 s on 16 vCPUs (AMD EPYC)."]}}